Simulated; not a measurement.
{"formula": "GeS2", "space_group": "I4_1/acd", "property": "point defect", "of": {"defect": "Nd on Ge's site"}, "method": {"name": "r²SCAN+rVV10 supercell at one k-point, searched from several starting structures in PBEsol, corrected for its size, and set against HSE06's band edges, with the 4f electrons of Nd held in the core, as many as Nd³⁺ has", "program": "VASP 6.6.1, with our DFT code for the band edges and the permittivity, and pydefect 0.10.1 for the correction", "known_error": "This sort of defect wasn't checked systematically, but donors' levels deeper than 0.1 eV were 0.4 eV from measured ones on average, and anion vacancies' 0.6 eV; any level at which the 4f shell of Nd gains or loses an electron is missing, and so is any charge that needs one; formation energies were 0.5 eV off for Schottky and Frenkel pairs, nearly all in halides, and a like calculation of neutral oxygen vacancies was 0.8 eV off."}, "notes": ["Charges from +3 to −1 were calculated, in a supercell of 48 atoms whose images lie 11.0 Å apart. There, at one mean-value k-point, away from Γ, VASP relaxed 16 defect structures with PBEsol, and then, with r²SCAN+rVV10, the best at each charge that the defect held. A relaxation stops, often at its first step in the second functional, once it is predicted to gain under 4 meV more in the first or 8 meV in the second, and that gain is counted. One that runs out of steps may have up to 50 meV left. The size correction (after Kumagai and Oba) uses a static permittivity of 6.4 to 6.8 by axis.", "The remaining notes are on the crystal's structure and ground state.", "The gap in r²SCAN+rVV10 is typically 20 to 30% too narrow, by our tests."], "caution": "Some of these results are doubtful; see the notes after them.", "values": {"stable_charges": null, "transition_levels": null, "formation_energy_with_fermi_level_at_valence_band_top_eV": null, "formation_energy_with_fermi_level_in_mid_gap_eV": null}, "structure": {"origin_choice": 2, "cell": {"a": 11.046, "c": 18.837}, "sites": [["Ge", "32g", 0.0943, 0.1247, 0.3109], ["S", "16d", 0, 0.25, 0.0137], ["S", "16e", 0.2125, 0, 0.25], ["S", "32g", 0.0307, 0.0136, 0.8759]], "relaxed_in": "r²SCAN+rVV10", "starting_structure": "a calculated one from the Materials Project"}, "ground_state": {"method": "r²SCAN+rVV10", "program": "our DFT code", "energy_above_hull_meV_per_atom": 0, "magnetic_order": "none"}, "notes_on_the_results": {"notes": ["The band edges are HSE06's, by our DFT code, 3.4 eV apart. Aligned by the mean electrostatic potential, HSE06's valence-band top lies 0.47 eV below r²SCAN+rVV10's, and its conduction-band bottom 0.31 eV above r²SCAN+rVV10's, whose gap is 2.58 eV with the supercell's settings. Unless it is said below, a deep level stays put while those edges move, so its depth changes by that edge's shift.", "The defect's levels aren't settled, since at a charge of +3 the whole cell rearranged. Started from the same rearrangement, the perfect supercell gains nothing that matters in PBEsol, so the rearrangement is the defect's own, and reaches too far for this cell.", "The study goes on without counting those runs of the defect, so none of the numbers below is settled. As the Fermi level rises through the gap, the defect's charge goes from +3 to +1, then 0, then −1. (+3/+1) lies 0.19 eV above the valence-band top and 3.17 eV below the conduction-band bottom. It takes more than one electron at once (negative U), and there the charge +2 lies 0.14 eV higher. (+1/0) lies 1.05 eV above the valence-band top and 2.31 eV below the conduction-band bottom. (0/−1) lies 1.62 eV above the valence-band top and 1.74 eV below the conduction-band bottom. A missing state could only deepen the acceptor level.", "At a charge of −1, it has 4 S at 2.65 to 2.84 Å, where Ge had 4 S at 2.22 Å, and lies 1.2 Å off the site, and 4 S atoms have moved 0.6 to 0.7 Å off their sites. At a charge of 0, with one unpaired electron and 88% of the atoms' spin on two S, it has 7 S at 2.68 to 3.23 Å, where Ge had 4 S at 2.22 Å, and lies 1.6 Å off the site, and 2 S atoms have moved 0.9 to 1.0 Å off their sites. At a charge of +1, it has 8 S at 2.72 to 3.18 Å, where Ge had 4 S at 2.22 Å, and lies 1.9 Å off the site, and 2 S atoms have moved 1.2 to 1.3 Å off their sites, and two S have formed a bond of 2.11 Å. At a charge of +3, it has 8 S at 2.68 to 3.17 Å and 1 Ge at 3.26 Å, where Ge had 4 S at 2.22 Å, and lies 2.1 Å off the site, and one S atom has moved 1.8 Å towards the defect's site, and two S have formed a bond of 2.12 Å.", "Formation energy, not settled: 2.65 eV with the Fermi level in mid-gap (1.28 eV at the valence-band top and 0.97 eV at the conduction-band bottom), under the conditions of growth that favour the defect most, with chemical potentials, counted from the elements at 0 K, of −6.21 eV for Nd and −1.19 eV for Ge, in equilibrium with elemental S and solid Nd₄Ge₃S₁₂ from the Materials Project.", "At a charge of 0 the defect can capture an electron from the conduction-band bottom, which frees 1.74 eV. Its luminescence isn't settled, since its levels aren't, so these numbers are only for information. The atoms then move, by 11.8 amu^½ Å in mass-weighted distance, and give 1.03 eV to phonons, so the emission peaks at 0.71 eV. Of that relaxation, 0.10 eV is the correction for the cell's size, mostly for the ions' polarisation beyond it. The motion and its forces are only those within the cell. By the forces that set off that motion, the phonons' mean energy is 27 meV, and so the Huang–Rhys factor is 38. That makes the band 0.39 eV wide at half its height in the cold, and 0.57 eV at 300 K. The two states' parabolas cross 0.12 eV up, which is the classical barrier to capture without light. Any error in HSE06's gap passes into these energies.", "At a charge of +3 and +1 at least one starting structure didn't settle, or rearranged the whole cell, and is left out. The 4f electrons of Nd are held in the core, so any band edge, level or trapping that they would bring is left out. That near the valence-band top, and at so high a charge, (+3/+1) may not lie in the gap at all, given the error of the correction for the cell's size.", "These further numbers aren't settled. Another state at a charge of +3 isn't counted, since the whole cell rearranged. If it is counted, then by r²SCAN+rVV10's own states, at +3, +2, +1, 0 and −1, (+3/+1) lies 0.39 eV above the valence-band top.", "At a charge of +3 it has moved so far that it is really an interstitial beside a vacancy. This Nd has no valence electron left to give once the defect's charge is −1, so at +1 and +3 the further holes are on the host's atoms. Only the nearest neighbours are listed, so longer bonds may be left out.", "Another form of this crystal is 2 meV per atom lower, so this one may be unstable to a distortion that this supercell can't hold."]}, "run_times": {"this_property": ["Our DFT code, r²SCAN single point (48 atoms, 2×2×2 k-mesh): 22 s on 4 vCPUs (AMD EPYC).", "Our DFT code, r²SCAN single point (48 atoms, 32 k-points): 20 s on 16 vCPUs (AMD EPYC).", "Our DFT code, r²SCAN single point with band energies, 4 runs (48 atoms): from 15 s (16 k-points, bands at 4 k-points) to 40 s (2×2×2 k-mesh, bands at 31 k-points) on 16 vCPUs (AMD EPYC), summing to 99 s.", "Our DFT code, HSE06 single point with band energies (48 atoms, 9 k-points, bands at 2 k-points): 3.8 min on 32 vCPUs (AMD EPYC).", "Our DFT code, r²SCAN DFPT Γ-point phonons, permittivity and Born charges with their ground state (48 atoms, 16 k-points, further k-points of its own for the field's response): 4.5 min on 16 vCPUs (AMD EPYC).", "pydefect, finite-size charge corrections, 20 runs: 2 to 3 s each on 4 vCPUs, summing to 46 s.", "Its runs, timed or not, include those on the perfect crystal, and any on an element, but not those behind its hull of competing phases."]}}